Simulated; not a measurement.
{"material": "amorphous SiO₂/largely crystalline HfO₂ with an oxide layer of 50% Ba and 50% Ta", "family": "dipole layers between amorphous silica and largely crystalline hafnia", "design": {"dopant": "Ta", "codopant": "Ba", "share": 50}, "added_cations_1e14_per_cm2": {"Ba": 3.63, "Ta": 3.63}, "method": "Learned potentials made this structure. NEP89 quenched the two films, and PET-MAD relaxed them, and then, with every mass set to 25 u, melted the middle of the stack at 5000 K, held it at 3200 K for 4.5 ps, cooled it to 1400 K in 9 ps and then to 100 K, and relaxed it. r²SCAN at 500 eV (PAW, Γ point, dipole correction) then relaxed it for up to 12 steps, towards 0.12 eV/Å. Atoms tagged 0 stayed where the potentials put them, and those tagged 2 moved as one body. The undoped stacks' and crystalline oxides' values were calculated beforehand in the DFT code, with the same PAW files. A threshold shift is the vacuum step of a blank, which is the same stack with a layer of HfO₂, less this stack's.", "check_against_measurements": "This method missed its check: for six elements, differences between mean shifts were 0.32 V off, where 0.25 was allowed and predicting no change gives 0.44. That supports a large change's direction, and not its size. The other quantities are unchecked. No measured shift was compared for Ba.", "limits": "There is no silicon channel, gate metal or fixed charge, and the layer was put at the interface by hand. The potentials have no explicit long-range electrostatics. PET-MAD's energies favour large dipoles more than r²SCAN's do, so it probably exaggerates differences between layers. The slab's free faces can set its gap. The melt's height is fixed by an assumed volume for each oxide, which the added thickness mostly repeats.", "note": "This is one small glass. Its step scatters from glass to glass by 0.6 to 1.2 V, depending on the layer, so only the mean of many is a prediction. A state's shares are as the DFT code divides it among the atoms, and another division would give other shares.", "zero_of_the_shifts": "The blank only adds HfO₂ to HfO₂, which should shift nothing, yet its vacuum step lies 0.26 ± 0.05 V from that of the stack with no layer, for an unknown cause. So the zero of these shifts is unsure by about that much, and those from the blank were mostly more negative than the measured ones.", "threshold_shift_of_all_cells_V": {"mean": -0.731, "standard_error": 0.082, "cells": 128, "mean_from_the_stack_with_no_layer": -0.466}, "r2SCAN": {"vacuum_step_hafnia_less_silica_eV": -0.292, "slab_gap_eV": 3.71, "highest_filled_state_shares": {"Si": 0.0, "O": 0.95, "Hf": 0.05, "Ta": 0.0, "Ba": 0.0}, "lowest_empty_state_shares": {"Si": 0.01, "O": 0.35, "Hf": 0.04, "Ta": 0.59, "Ba": 0.01}, "threshold_shift_V": -1.216, "largest_force_left_eV_per_angstrom": 0.119, "dopants": {"Ba": {"effective_coordination_number": 5.83, "oxygen_bond_angstrom": 2.752, "share_of_its_oxygens_on_Si": 0.61, "share_of_its_oxygens_on_Hf": 0.3}, "Ta": {"effective_coordination_number": 5.01, "oxygen_bond_angstrom": 1.944, "share_of_its_oxygens_on_Si": 0.12, "share_of_its_oxygens_on_Hf": 0.59}}, "Si_O_Si_bridges": 44, "oxygens_on_one_Si": 8, "O_O_bonds": 0}, "structure_from_the_learned_potentials": {"cell_angstrom": [10.5, 10.5, 30.0], "elements": "Si O O O O O O Si O Si O O Si O Si Si O O O O O O O Si O Si Si Si O Si O O Si O Si O O O Si Si O O O O O O Si Si O O O O O O Si Si O O O O O Si Si O O O O Si O Si O Si O Hf Hf O Hf Hf Hf O O Hf Hf O O Hf Hf O Hf O O O O O O O Hf O Hf Hf O O O Hf O O O O O O Hf O O Hf O O O Hf O O O Hf O O O Hf O Hf O O O O O O O Hf Hf O Hf Hf O O O O Ta O O Ta O O Ba Ta O O O O O Ba Ba O Ba O O O Ta O", "tags": "0001010101010001011001101010100111000001011010011110001100101100101111101222212122212212112121222111122122112211111112222221122111212121122121111111111111111111111111", "positions_angstrom": [[4.192, 7.309, 6.385], [10.113, 2.678, 7.061], [5.676, 0.878, 5.263], [2.723, 4.417, 10.429], [7.445, 2.252, 6.769], [4.129, 6.498, 12.801], [2.158, 2.069, 6.54], [7.759, 8.781, 14.365], [2.629, 6.923, 6.158], [1.199, 2.109, 12.579], [1.363, 6.406, 8.486], [2.492, 6.935, 10.775], [7.486, 5.762, 8.72], [6.693, 7.176, 8.606], [5.198, 10.013, 6.082], [8.046, 0.366, 9.829], [8.448, 8.192, 6.519], [7.562, 5.191, 10.209], [7.248, 5.108, 12.835], [10.499, 6.681, 6.118], [5.989, 3.708, 5.395], [4.232, 2.34, 10.432], [0.546, 9.275, 12.155], [3.377, 1.341, 7.335], [7.709, 9.111, 15.928], [1.363, 6.176, 6.858], [9.819, 10.252, 12.444], [5.959, 2.256, 6.146], [6.389, 9.116, 13.537], [1.162, 3.162, 7.221], [6.44, 9.789, 7.104], [9.06, 3.681, 11.648], [1.746, 5.671, 9.972], [8.774, 0.053, 11.224], [8.837, 1.728, 7.366], [5.156, 6.067, 6.026], [8.263, 9.516, 8.922], [6.666, 4.734, 7.766], [5.213, 7.354, 9.223], [10.319, 4.605, 12.055], [4.788, 8.552, 5.479], [5.28, 0.749, 12.282], [4.857, 5.953, 10.04], [4.737, 2.256, 7.246], [6.472, 0.767, 10.037], [1.644, 3.34, 8.777], [6.424, 5.077, 6.172], [5.138, 10.144, 13.476], [4.986, 0.4, 14.912], [2.34, 1.607, 13.568], [10.363, 1.243, 12.854], [8.926, 6.031, 8.036], [8.643, 1.626, 8.974], [3.774, 10.405, 6.752], [5.599, 1.728, 11.026], [7.534, 4.216, 11.489], [4.245, 7.67, 7.983], [7.83, 5.786, 5.671], [4.775, 8.225, 10.572], [1.404, 4.589, 6.535], [9.823, 5.656, 13.226], [8.349, 5.636, 13.941], [8.938, 6.659, 6.526], [8.978, 0.225, 6.754], [1.708, 1.925, 11.037], [2.813, 1.052, 8.833], [0.343, 5.46, 10.794], [2.673, 2.728, 9.939], [0.924, 3.695, 12.781], [4.08, 6.758, 11.259], [6.512, 2.995, 11.47], [8.029, 9.513, 7.311], [4.24, 6.857, 21.1], [9.57, 1.541, 24.31], [4.322, 9.374, 23.209], [0.824, 7.935, 24.734], [6.071, 1.539, 24.311], [0.273, 1.966, 18.669], [9.57, 6.79, 24.309], [4.241, 9.533, 21.126], [2.572, 8.257, 22.917], [7.82, 9.377, 23.212], [2.572, 6.787, 24.306], [4.434, 3.844, 21.106], [0.818, 5.494, 24.676], [0.821, 4.123, 23.208], [9.594, 5.195, 20.598], [7.816, 5.497, 24.682], [2.684, 0.049, 20.14], [7.923, 9.666, 21.077], [7.822, 2.689, 24.736], [5.401, 7.697, 16.642], [6.072, 3.009, 22.921], [0.989, 9.301, 21.088], [7.822, 7.938, 24.737], [4.32, 7.935, 24.735], [7.82, 4.127, 23.21], [1.734, 3.464, 18.192], [9.644, 8.535, 20.325], [5.909, 10.181, 19.991], [6.874, 1.588, 20.186], [2.571, 3.007, 22.915], [4.319, 2.686, 24.735], [2.402, 7.317, 20.679], [7.816, 0.248, 24.685], [9.559, 0.288, 22.725], [7.89, 6.453, 17.36], [10.002, 8.458, 18.381], [0.824, 2.685, 24.734], [2.567, 0.283, 22.724], [2.63, 3.788, 20.201], [7.691, 4.283, 21.081], [10.041, 5.206, 18.585], [2.921, 0.334, 14.93], [1.884, 1.915, 20.262], [0.019, 5.074, 16.19], [9.613, 2.863, 20.074], [0.822, 9.373, 23.208], [9.57, 8.262, 22.921], [6.066, 0.286, 22.725], [0.818, 0.244, 24.678], [4.321, 4.124, 23.208], [2.568, 5.533, 22.723], [4.318, 3.243, 18.727], [7.336, 3.713, 18.031], [6.071, 6.787, 24.31], [6.065, 5.536, 22.723], [6.172, 6.622, 20.792], [2.913, 4.821, 16.343], [9.683, 0.364, 19.581], [4.322, 0.244, 24.68], [2.315, 5.707, 19.29], [6.072, 8.26, 22.921], [5.175, 3.252, 16.014], [9.559, 5.537, 22.724], [6.125, 3.572, 19.807], [8.727, 1.292, 20.939], [9.571, 3.011, 22.921], [2.571, 1.538, 24.308], [1.24, 8.942, 17.603], [4.321, 5.493, 24.679], [8.326, 6.915, 20.57], [0.358, 6.88, 20.711], [0.894, 4.31, 21.149], [1.35, 5.392, 17.472], [7.973, 7.173, 14.224], [4.339, 0.555, 19.161], [6.872, 8.126, 17.54], [8.083, 4.719, 15.242], [2.852, 1.6, 16.421], [2.606, 9.816, 10.682], [8.75, 4.642, 17.164], [6.806, 10.036, 18.132], [9.578, 2.732, 17.224], [8.956, 9.646, 13.702], [5.912, 5.448, 19.337], [1.645, 9.504, 15.632], [7.14, 1.377, 16.52], [1.575, 7.49, 13.874], [1.46, 0.303, 18.322], [5.242, 5.702, 15.04], [2.536, 8.585, 19.117], [1.702, 7.106, 16.833], [3.64, 9.49, 13.342], [3.645, 3.17, 16.986], [6.173, 8.143, 19.424]]}, "structure_after_r2SCAN": {"cell_angstrom": [10.5, 10.5, 30.0], "elements": "Si O O O O O O Si O Si O O Si O Si Si O O O O O O O Si O Si Si Si O Si O O Si O Si O O O Si Si O O O O O O Si Si O O O O O O Si Si O O O O O Si Si O O O O Si O Si O Si O Hf Hf O Hf Hf Hf O O Hf Hf O O Hf Hf O Hf O O O O O O O Hf O Hf Hf O O O Hf O O O O O O Hf O O Hf O O O Hf O O O Hf O O O Hf O Hf O O O O O O O Hf Hf O Hf Hf O O O O Ta O O Ta O O Ba Ta O O O O O Ba Ba O Ba O O O Ta O", "tags": "0001010101010001011001101010100111000001011010011110001100101100101111101222212122212212112121222111122122112211111112222221122111212121122121111111111111111111111111", "positions_angstrom": [[4.192, 7.309, 6.385], [10.113, 2.678, 7.061], [5.676, 0.878, 5.263], [2.677, 4.556, 10.414], [7.445, 2.252, 6.769], [4.098, 6.777, 12.824], [2.158, 2.069, 6.54], [7.762, 9.174, 14.301], [2.629, 6.923, 6.158], [1.203, 2.358, 12.567], [1.363, 6.406, 8.486], [2.488, 7.076, 10.751], [7.486, 5.762, 8.72], [6.693, 7.176, 8.606], [5.198, 10.013, 6.082], [8.024, 0.384, 9.821], [8.448, 8.192, 6.519], [7.554, 5.206, 10.198], [7.182, 5.361, 12.789], [10.499, 6.681, 6.118], [5.989, 3.708, 5.395], [4.298, 2.573, 10.249], [0.62, 9.511, 12.121], [3.377, 1.341, 7.335], [7.693, 9.629, 15.826], [1.363, 6.176, 6.858], [9.88, 10.464, 12.395], [5.959, 2.256, 6.146], [6.421, 9.566, 13.46], [1.162, 3.162, 7.221], [6.44, 9.789, 7.104], [9.027, 3.852, 11.766], [1.717, 5.816, 10.003], [8.769, 0.138, 11.211], [8.837, 1.728, 7.366], [5.156, 6.067, 6.026], [8.263, 9.516, 8.922], [6.666, 4.734, 7.766], [5.213, 7.354, 9.223], [10.27, 4.837, 12.085], [4.788, 8.552, 5.479], [5.047, 0.925, 12.137], [4.846, 6.006, 10.109], [4.737, 2.256, 7.246], [6.467, 0.854, 10.033], [1.644, 3.34, 8.777], [6.424, 5.077, 6.172], [5.11, 10.515, 13.501], [5.084, 0.976, 14.81], [2.341, 1.913, 13.576], [10.361, 1.484, 12.768], [8.926, 6.031, 8.036], [8.643, 1.626, 8.974], [3.774, 10.405, 6.752], [5.579, 1.883, 10.945], [7.5, 4.346, 11.546], [4.245, 7.67, 7.983], [7.83, 5.786, 5.671], [4.804, 8.305, 10.522], [1.404, 4.589, 6.535], [9.749, 5.953, 13.174], [8.263, 6.007, 13.856], [8.938, 6.659, 6.526], [8.978, 0.225, 6.754], [1.796, 2.098, 11.072], [2.813, 1.052, 8.833], [0.291, 5.616, 10.775], [2.696, 2.904, 9.952], [0.904, 3.939, 12.78], [4.062, 6.905, 11.269], [6.521, 3.082, 11.515], [8.029, 9.513, 7.311], [4.144, 7.801, 21.049], [9.443, 2.508, 24.213], [4.195, 10.341, 23.112], [0.696, 8.902, 24.636], [5.944, 2.506, 24.213], [0.143, 2.776, 18.626], [9.443, 7.757, 24.212], [4.163, 10.523, 21.026], [2.445, 9.224, 22.819], [7.693, 10.344, 23.115], [2.444, 7.754, 24.209], [4.3, 4.773, 21.014], [0.69, 6.461, 24.578], [0.694, 5.09, 23.11], [9.468, 6.123, 20.512], [7.689, 6.464, 24.585], [2.555, 0.887, 20.055], [7.777, 10.581, 20.98], [7.695, 3.656, 24.639], [5.251, 8.541, 16.584], [5.944, 3.976, 22.824], [0.83, 10.263, 20.994], [7.695, 8.905, 24.64], [4.193, 8.902, 24.638], [7.692, 5.094, 23.113], [1.618, 4.27, 18.112], [9.5, 9.462, 20.253], [5.758, 11.088, 19.776], [6.707, 2.474, 20.04], [2.444, 3.974, 22.818], [4.192, 3.653, 24.638], [2.284, 8.102, 20.615], [7.689, 1.214, 24.588], [9.432, 1.255, 22.628], [7.714, 7.182, 17.22], [9.84, 9.307, 18.305], [0.696, 3.652, 24.637], [2.439, 1.25, 22.627], [2.496, 4.624, 20.142], [7.547, 5.229, 20.971], [9.94, 6.039, 18.499], [2.995, 0.859, 15.04], [1.755, 2.754, 20.166], [-0.101, 5.999, 16.081], [9.479, 3.72, 19.993], [0.694, 10.34, 23.111], [9.442, 9.228, 22.824], [5.939, 1.253, 22.628], [0.69, 1.211, 24.58], [4.194, 5.091, 23.111], [2.44, 6.5, 22.626], [4.187, 4.094, 18.657], [7.211, 4.528, 17.971], [5.944, 7.754, 24.212], [5.938, 6.503, 22.626], [6.058, 7.519, 20.693], [2.772, 5.551, 16.23], [9.5, 1.23, 19.49], [4.194, 1.211, 24.583], [2.209, 6.523, 19.231], [5.945, 9.227, 22.824], [5.051, 3.967, 15.971], [9.431, 6.504, 22.627], [5.987, 4.479, 19.703], [8.546, 2.186, 20.842], [9.443, 3.978, 22.824], [2.444, 2.505, 24.21], [1.11, 9.727, 17.592], [4.193, 6.46, 24.582], [8.199, 7.827, 20.426], [0.218, 7.792, 20.631], [0.766, 5.216, 21.051], [1.225, 6.163, 17.411], [7.862, 7.549, 14.109], [4.16, 1.365, 18.927], [6.743, 8.912, 17.465], [7.989, 5.189, 15.218], [2.786, 2.3, 16.345], [2.728, 9.987, 10.778], [8.639, 5.418, 17.104], [6.703, 10.856, 17.921], [9.497, 3.563, 17.149], [9.07, 9.87, 13.678], [5.762, 6.357, 19.225], [1.552, 10.186, 15.644], [7.113, 2.212, 16.312], [1.504, 7.948, 14.115], [1.288, 1.103, 18.246], [5.232, 6.422, 15.123], [2.419, 9.412, 19.099], [1.675, 7.878, 16.872], [3.657, 9.786, 13.593], [3.504, 3.906, 16.922], [6.036, 9.042, 19.342]]}, "run_times": ["melt and quench of 2 cells with the learned potential PET-MAD, 64 runs (166 atoms): 1,967 to 9,373 s each on 4 vCPUs (AMD EPYC, Intel Xeon).", "r²SCAN relaxation, 128 runs (166 atoms): 128 to 1,095 s each on 16 vCPUs (AMD EPYC, Intel Xeon).", "HSE06 single point, 4 runs (166 atoms): 546 to 1,048 s each on 16 vCPUs (AMD EPYC, Intel Xeon)."]}